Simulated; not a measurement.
{"formula": "TlNpSnSe3", "space_group": "P2_1/m", "property": "magnetic ground state among collinear orders", "method": {"name": "r²SCAN+rVV10", "program": "dft", "known_error": "On compounds of Ce, Yb and the actinides in our tests, it told rightly whether a magnet has a net moment or is an antiferromagnet in 29 of 41, and gave moments to 30 of 43 that have no magnetic order."}, "notes": ["The moments are spins alone, and a site's is that within a sphere whose radius is about 0.4 of its atom's shortest bond.", "A label such as Se2 counts that element's sites, in the structure's order.", "The values with spin–orbit coupling rest on a further run, with no atom moved and the spins started along c. All the others leave it out. A small change in an actinide's spin doesn't show that the coupling matters little.", "A partly filled 5f shell has several states in r²SCAN, and a calculation can end in one that is up to 0.1 eV per atom above the lowest, with another gap and another ranking of the magnetic orders.", "The moments on neptunium are the spins alone, without the orbital moment, which opposes the spin and is usually as large or larger. The real moments on neptunium, and their order, may be quite different, or they may vanish.", "r²SCAN puts the filled 5f levels of neptunium too high and the empty ones too low, so the real gap may be much wider than r²SCAN's.", "The ground state's two gaps alone don't show whether spin–orbit coupling has inverted the bands.", "With spin–orbit coupling a gap in r²SCAN+rVV10 is usually too narrow, unless the bands are inverted, so it needn't be nearer the real one than the gap without."], "caution": "Some of these results are doubtful; see the notes after them.", "structure": {"cell": {"a": 9.236, "b": 4.173, "c": 9.567, "beta": 99.19}, "sites": [["Tl", "2e", 0.1646, 0.25, 0.1729], ["Np", "2e", 0.6359, 0.25, 0.1663], ["Sn", "2e", 0.1395, 0.25, 0.532], ["Se", "2e", 0.1346, 0.25, 0.8164], ["Se", "2e", 0.5868, 0.25, 0.8563], ["Se", "2e", 0.6702, 0.25, 0.4744]], "relaxed_in": "r²SCAN+rVV10", "starting_structure": "a calculated one from the Alexandria database"}, "values": {"magnetic_order": "ferromagnetic", "kind_of_order_is_decided_in_this_method": false, "net_moment_μB_per_formula_unit": 4.0, "magnetisation_T": 0.26, "site_moments_μB": {"Np": 3.71, "Se2": -0.04}, "with_spin_orbit": {"sizes_of_spin_moments_μB": {"Np": 3.56}, "net_spin_moment_μB_per_formula_unit": 3.87}, "without_it_on_the_same_k_points": {"sizes_of_spin_moments_μB": {"Np": 3.71}, "net_spin_moment_μB_per_formula_unit": 4.0}, "list_of_orders_from_another_structure_or_filling": [{"order": "spins opposed in all of the Np–Np pairs at 4.19 Å", "energy_meV_per_magnetic_atom": -177}, {"order": "spins opposed in none of the Np–Np pairs at 4.19 Å, all at 4.26 Å and none at 7.52 Å", "energy_meV_per_magnetic_atom": -173}, {"order": "spins opposed in none of the Np–Np pairs at 4.19 Å, all at 4.26 Å and all at 7.52 Å", "energy_meV_per_magnetic_atom": -173}, {"order": "spins opposed in half of the Np–Np pairs at 4.19 Å", "energy_meV_per_magnetic_atom": -153}, {"order": "parallel spins", "energy_meV_per_magnetic_atom": 0}]}, "ground_state": {"method": "r²SCAN+rVV10", "program": "dft", "energy_above_hull_meV_per_atom": 55}, "notes_on_the_results": {"notes": ["By their coarse meshes of k-points, the list's energies can be several meV off.", "The magnetic order is undecided, since an order that lay near or below parallel spins in rougher runs has no final run on this structure. The values are for the lowest that has one.", "This is the lowest state found from ten collinear starts. The list's distances and energies, per Np, are from rougher runs with fewer k-points, on the structure to which parallel spins first relaxed. With the two compared states relaxed and with the full k-points, the best other state (spins opposed in none of the pairs at 4.19 Å, all at 4.26 Å and all at 7.52 Å) lies 2.2 meV per Np higher. The list leaves out further states, from +0.1 up. In the list, the state at 0 is a metal.", "Parallel spins gain 190 meV per Np by a distortion that changes the crystal's symmetry, to which an opposed order led. Much of that gain may come from another filling of the f orbitals, and not from the atoms' moves.", "Another order, which lay 0.1 meV per Np above parallel spins in the rougher runs, has no final run on this state's structure. So their lead may be smaller.", "The list is from before parallel spins gained 190 meV per Np, so its differences hold much of that gain, and aren't couplings of the spins."]}}